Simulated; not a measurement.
{"formula": "Li2Pd(SO4)2", "space_group": "P-1", "property": "band gap", "method": {"name": "HSE06, without phonons or spin–orbit coupling, but for the values that name the coupling", "program": "dft", "known_error": "We have no test on such crystals, and in our tests on nine compounds of Pd, Pt or Ir without moments, none an oxide, fluoride or chloride, HSE06 missed the measured gap by 0.3 eV on average, either way."}, "notes": ["If this gap lies between the filled and the empty d levels of Pd, excitations within that shell can absorb light far below it.", "HSE06's band edges were sought on its k-mesh, at points where the ground state's bands lie at or near their edges, and where its own levels pointed to a narrower gap. So a place that symmetry doesn't fix is usually taken from those bands, and is only rough.", "Coordinates of k are in the reciprocal axes of the conventional cell."], "structure": {"cell": {"a": 4.809, "b": 5.431, "c": 6.441, "alpha": 72.64, "beta": 87.32, "gamma": 67.18}, "sites": [["Li", "2i", 0.2987, 0.2438, 0.3125], ["Pd", "1a", 0, 0, 0], ["S", "2i", 0.3558, 0.3509, 0.7676], ["O", "2i", 0.1487, 0.6359, 0.6594], ["O", "2i", 0.2416, 0.236, 0.9833], ["O", "2i", 0.3485, 0.6391, 0.1723], ["O", "2i", 0.4077, 0.1621, 0.6358]], "relaxed_in": "r²SCAN", "starting_structure": "a guess, made by putting other elements into another crystal's structure, and relaxing or resizing it with learned potentials"}, "values": {"band_gap_eV": 3.67, "gap_type": "indirect, but nearly direct", "valence_top_at": "zone-boundary point k = (0.5, 0.5, 0.5)", "conduction_bottom_at": "near k = (0.33, 0.52, −0.23)", "least_direct_gap_eV": 3.68, "least_direct_gap_at": "zone-boundary point k = (0.5, 0.5, 0.5)", "band_gap_with_spin_orbit_eV": 3.64}, "ground_state": {"method": "r²SCAN", "program": "dft", "energy_above_hull_meV_per_atom": 0, "band_gap_eV": 1.95, "magnetic_order": "none"}, "notes_on_the_results": {"notes": ["The gap with spin–orbit coupling is HSE06's, less the 0.03 eV that the coupling takes from the gap in r²SCAN on this structure."]}, "run_times": {"this_property": ["HSE06 single point with band energies (13 atoms, 75 k-points, bands at 8 k-points): 21 s on 16 vCPUs (Intel Xeon).", "r²SCAN+SOC single point with band energies (13 atoms, 75 k-points, with a search for the band edges over many further k-points): 13 s on 16 vCPUs (Intel Xeon).", "Together these used 9.1 vCPU-minutes.", "Of these, the runs added for a study of the band edges with spin–orbit coupling (methods run: r²SCAN+SOC) used 3.5 vCPU-minutes.", "A calculation may also rest on runs that weren't added for it."]}}